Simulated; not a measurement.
{"title": "Electromigration: the electrons' wind on dissolved Ir as it jumps into a vacancy of Ru", "method": "Plane-wave PAW DFT, at 570 eV with a Fermi–Dirac smearing of 0.1 eV and no spin–orbit coupling, in a cell of 72 sites at the cold lattice. r²SCAN relaxed this named jump's ends, from shaken starts, and its path, by a nudged elastic band of five images, and searched its start and top for lower electronic states. Other routes through the crystal weren't searched here. On a spline through that band, and with no further relaxation, 9 images (half of them by symmetry) gave self-consistent Hamiltonians on 6×6×6 k-points, which the program projected on s, p and d orbitals on 2×2×2. The highest energy is that of a parabola through the top three. The wind is from our own script, and not from that program. It sets each Hamiltonian into the infinite crystal, solves for the scattered waves at the Fermi level (broadened by 0.06 eV) to all orders, fills them as a current would with one relaxation time for all, and sums their work on the atom and its yielding neighbours. Between images it interpolates the Hamiltonians by a cubic, and takes more points of that wherever the force peaks. PBEsol, RPBE and LAK take the same path, scaled to each one's own volume of the crystal, and start from the same spin state. This is a jump in the bulk, whereas atoms in a thin line mostly move along its boundaries and faces. LAK's energies aren't given.", "our tests": "From cells of 64 sites to ones of 108 or 125, r²SCAN's K changed by 1 to 11% for the own atoms of Al, Cu and Mo, by 9 µΩ·cm (over half of a value near zero) for Rh's, and by 40% for Ni in NiAl. From about 100 sites to twice as many, it changed by 7% for that jump and by 4% for one of Al in CuAl2. Twice as many images changed it by 2% or less for Mn in Cu and Nb in Al3Nb, by 3 and 12 µΩ·cm (17% and nearly all, of values near zero) for Ir in IrAl and Rh in RhSi, and by 6 to 48% for Co in Cu, Rh, Ir, W and Co2Si, whose electronic state seems to switch on the way. A band of 11 images changed it by at most 5% in five crooked jumps, and twice the broadening raised Mo's by 11%. On unrelaxed jumps in PBEsol, a rough second route through the program's own linear response gave the force at the top within about 15% in Cu and Al and 35% in Mo. The single relaxation time is untested, and matters most where electrons and holes nearly cancel.", "lab check": "This method missed its lab check. Against 14 firmly measured effective charges times resistivities, nearly all in noble or simple metals, the main method had the wrong sign in 1 (sodium, whose cold cell distorted), and erred by a factor of 1.7 on average, with a wrong sign counted as tenfold. Against 14 less certain ones it had the wrong sign in 4, and the factor was 3.3. In transition metals its sign was wrong in 3 of 4. Most measurements include the direct force, and laboratories differ severalfold. We found none for Ru, Mo, Rh, Ir, W or a compound.", "host": {"formula": "Ru", "structure": "hcp", "space group": "P6_3/mmc (194)", "a, b and c in r²SCAN, Å": [2.705, 2.705, 4.264]}, "jump": {"sites": "from the Ru site to another", "length, Å": 2.64, "in units of a, b and c": [0.33, 0.67, 0.5], "its path, in r²SCAN": "With its copies this jump leads through the whole crystal."}, "result": {"about": "K is the current's work over the whole jump, divided by the jump's length, the charge e and the current density. It's negative where the atom is pushed along the electrons' flow, towards the anode, and K over the metal's resistivity is the wind's part of this jump's effective charge Z*. The field's direct force isn't in it. An element's measured Z* combines all the jumps that carry it through the crystal, and a solute's also has the flow of vacancies around it.", "the wind's coefficient K, in µΩ·cm, for a current along the jump": {"r²SCAN": 93, "PBEsol": 93, "RPBE": 98, "LAK": 102}, "K with the Fermi level 0.05 eV lower and higher, in r²SCAN": [101, 85], "direction": "As calculated, with the current along the jump, the wind pushes it against the electrons' flow in each method, and their range is 9% of their mean. K's real sign may be the opposite, since this method often had the wrong sign against the few, uncertain measurements in transition metals.", "K for other currents, over the jump's length in their direction, in r²SCAN": {"along c": 100, "across c": 81}, "the size of its mean force at 10 MA/cm², in r²SCAN, eV/µm": 0.093, "the highest energy over the start, with no current, eV": {"r²SCAN": 2.66, "PBEsol": 2.75, "RPBE": 2.46}, "rates": {"about": "The common logarithm of (kT/h) exp(−E/kT), per second, for this jump once the vacancy is there, with the highest energy as E. The prefactor is assumed, so it may be a power of ten or two off. In our tests, larger cells changed such barriers by up to 7%, or by up to about 2.5 powers of ten at 105 °C.", "105 °C": {"r²SCAN": -22.6, "PBEsol": -23.8, "RPBE": -19.9}, "400 °C": {"r²SCAN": -6.8, "PBEsol": -7.4, "RPBE": -5.3}}}, "along the path, in r²SCAN": {"the atom's progress along the jump at each image, Å": [0.03, 0.32, 0.64, 0.98, 1.32, 1.66, 2.0, 2.32, 2.61], "energy at each image, eV": [0.0, 0.37, 1.25, 2.2, 2.66, 2.2, 1.25, 0.37, 0.0], "K in each stretch between images, µΩ·cm": [-37, 66, 138, 194, 194, 138, 67, -37], "its nearest atoms in r²SCAN, Å": {"at the start": ["3 Ru at 2.64", "2 Ru at 2.65", "2 Ru at 2.67", "2 Ru at 2.70", "2 Ru at 2.74"], "at the top": ["4 Ru at 2.48", "4 Ru at 2.94"]}, "the whole defect's resistivity, µΩ·cm per at.%": {"by our script, with Ziman's formula, along the jump": {"at the start": 6.75, "at the middle image": 13.7}, "at the start, as a mean over directions": {"by that formula": 7.11, "by the program's own solver, in r²SCAN": 6.83}}}, "series": ["The electrons' wind on dissolved Ir in conductors for wiring", "The electrons' wind on atoms that jump 2.64 Å into a vacancy of Ru"], "structures, in r²SCAN": {"crystal": {"primitive vectors, Å": [[2.7045, 0.0, 0.0], [-1.3523, 2.3422, 0.0], [0.0, 0.0, 4.2635]], "atoms, Å": ["Ru 0 1.5615 1.0659", "Ru 1.3523 0.7807 3.1976"], "supercell, in primitive vectors": [[2, 4, 0], [-4, -2, 0], [0, 0, 3]]}, "the jump's two sites, Å": [[0.0, 1.5615, 1.0659], [0.0, 3.1229, 3.1976]], "the atom and its nearest at the start, from its first site": ["Ir 0 0.031 0.015", "Ru 0 1.565 -2.132", "Ru 1.351 -0.771 2.141", "Ru -1.351 -0.771 2.142", "Ru 1.323 2.331 0.013", "Ru -1.323 2.331 0.013", "Ru -1.352 -0.782 -2.135", "Ru 1.351 -0.782 -2.135", "Ru -2.7 0.006 0.013", "Ru 2.7 0.006 0.013", "Ru 1.354 -2.349 0.001", "Ru -1.355 -2.349 0.001", "Ru 2.694 1.562 2.137", "Ru -2.694 1.562 2.137", "Ru 2.702 1.565 -2.125", "Ru -2.703 1.565 -2.125", "Ru 0 -3.126 2.136", "Ru 0 -3.13 -2.127", "Ru 0 0.04 4.258", "Ru 0 0.001 -4.265"], "the atom and its nearest at the top, from its first site": ["Ir 0 0.781 1.066", "Ru 1.43 2.445 -0.089", "Ru -1.43 -0.883 2.221", "Ru 1.43 -0.883 2.221", "Ru -1.43 2.445 -0.089", "Ru 2.637 1.542 2.123", "Ru -2.637 0.02 0.008", "Ru -2.637 1.542 2.123", "Ru 2.637 0.02 0.008", "Ru 0 0.027 4.224", "Ru 0 1.535 -2.092", "Ru 1.352 -2.341 -0.002", "Ru -1.352 3.903 2.133", "Ru 1.352 3.903 2.133", "Ru -1.352 -2.341 -0.002", "Ru 1.322 2.325 4.267", "Ru -1.322 -0.763 -2.135", "Ru 1.322 -0.763 -2.135", "Ru -1.322 2.325 4.267", "Ru 0 4.692 0.006", "Ru 0 -3.13 2.126"]}, "run_times": ["r²SCAN relaxation of the perfect crystal (2 atoms): 9 s on 8 vCPUs (AMD EPYC).", "r²SCAN relaxations and nudged elastic band in the DFT code (71 atoms): 4,104 s on 16 vCPUs (AMD EPYC).", "r²SCAN single points along a jump, with their models in local orbitals, in the DFT code (71 atoms): 1,896 s on 16 vCPUs (AMD EPYC).", "PBEsol stresses of the perfect crystal, for its volume, in the DFT code (2 atoms): 14 s on 8 vCPUs (AMD EPYC).", "PBEsol single points along a jump, with their models in local orbitals, in the DFT code (71 atoms): 4,331 s on 16 vCPUs (Intel Xeon).", "RPBE stresses of the perfect crystal, for its volume, in the DFT code (2 atoms): 15 s on 8 vCPUs (AMD EPYC).", "RPBE single points along a jump, with their models in local orbitals, in the DFT code (71 atoms): 1,464 s on 16 vCPUs (AMD EPYC).", "LAK stresses of the perfect crystal, for its volume, in the DFT code (2 atoms): 19 s on 8 vCPUs (AMD EPYC).", "LAK single points along a jump, with their models in local orbitals, in the DFT code (71 atoms): 1,433 s on 16 vCPUs (AMD EPYC).", "r²SCAN residual resistivity in the DFT code (71 atoms): 542 s on 16 vCPUs (AMD EPYC)."]}